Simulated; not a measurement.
{"formula": "Ca2Mg2GeSi", "space_group": "P4mm", "property": "self-trapping of a carrier as a small polaron", "of": {"carrier": "electron"}, "method": {"name": "r²SCAN supercell at one k-point, searched from several distortions in PBEsol, with the carrier's self-interaction avoided by taking its energy from an orbital of the distorted, neutral cell and its forces from a run with a twentieth of it", "program": "VASP 6.6.1, with our DFT code for the permittivities", "known_error": "In 34 cases in oxides and halides, of which only three were free holes, it agreed with measurement on whether a carrier traps itself."}, "notes": ["A starting distortion around a single atom was calculated for Ca, and for no other element.", "Only a few of the crystal's bonds and sites were distorted, so a trap elsewhere isn't ruled out."], "caution": "The crystal's structure or ground state is in some doubt; see the notes after the results.", "values": {"trapping_energy_eV": 0.0}, "structure": {"cell": {"a": 4.391, "c": 7.295}, "sites": [["Ca", "1a", 0, 0, 0], ["Ca", "1b", 0.5, 0.5, 0.3086], ["Mg", "2c", 0.5, 0, 0.6554], ["Ge", "1a", 0, 0, 0.4214], ["Si", "1b", 0.5, 0.5, 0.8853]], "relaxed_in": "r²SCAN", "starting_structure": "a calculated one from the Open Quantum Materials Database"}, "ground_state": {"method": "r²SCAN", "program": "our DFT code", "energy_above_hull_meV_per_atom": 24, "magnetic_order": "none"}, "notes_on_the_results": {"notes": ["The supercell has 48 atoms, and its images lie 11.4 Å apart. In that cell, at one mean-value k-point, away from Γ, VASP relaxed three starting distortions with PBEsol, in which none bound the electron, and then the likeliest of them with r²SCAN. In r²SCAN, at that k-point, the undistorted cell's lowest empty orbital is 71% on Ca, 19% on Mg and 6% on Ge, counting only what lies within spheres about the atoms, which would miss much of it if it is s-like.", "No self-trapped electron was found. From the likeliest starting structure it spread too far to count as localised in both functionals, even when the forces that it exerts on the atoms were artificially increased. So the trapping energy is given as 0. A large polaron, wider than the cell, isn't ruled out.", "The remaining notes are on the crystal's structure and ground state.", "In r²SCAN, a gap as narrow as this crystal's is often half the real one, or less."]}, "run_times": {"this_property": ["Our DFT code, r²SCAN single point (6 atoms, 64 k-points): 7 s on 4 vCPUs (Intel Xeon).", "Our DFT code, r²SCAN DFPT permittivity and Born charges with their ground state (6 atoms, 75 k-points): 3.2 min on 4 vCPUs (Intel Xeon).", "Our DFT code, r²SCAN DFPT Γ-point phonons with their ground state (6 atoms, 75 k-points): 10 min on 4 vCPUs (Intel Xeon)."]}}